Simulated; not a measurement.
{"formula": "Rb2Cu(SO4)2·6H2O", "space_group": "P2_1/c", "property": "effective masses", "method": {"name": "r²SCAN without spin–orbit coupling or phonons, as the bare bands' conductivity masses, averaged over each edge's carriers at 300 K", "program": "The DFT code and BoltzTraP2 26.3.1"}, "notes": ["A carrier's mass is the harmonic mean over directions.", "The distance to the next band is the least at one k-point, among the states within 0.1 eV of the edge.", "A density-of-states mass is that of one band with both spins which would hold as many carriers.", "The moments are held in their order, which a real crystal may have lost at 300 K. Another order, even of nearly the same energy, can halve or double a heavy mass.", "Values are capped at 50 mₑ. A heavier mass is only rough, and the interpolation's noise can make it far too light.", "The remaining notes are on the crystal's structure and ground state.", "r²SCAN can choose the wrong magnetic order, or give one to a crystal that really has none."], "caution": "Some of these results are doubtful; see the notes after them.", "structure": {"cell": {"a": 6.212, "b": 12.287, "c": 9.237, "beta": 105.03}, "sites": [["Rb", "4e", 0.3476, 0.1509, 0.6171], ["Cu", "2a", 0, 0, 0], ["H", "4e", 0.01, 0.6919, 0.6723], ["H", "4e", 0.082, 0.1238, 0.2297], ["H", "4e", 0.077, 0.6015, 0.7935], ["H", "4e", 0.3102, 0.6398, 0.5337], ["H", "4e", 0.3136, 0.091, 0.1967], ["H", "4e", 0.3262, 0.5599, 0.403], ["S", "4e", 0.2744, 0.6378, 0.1122], ["O", "4e", 0.0254, 0.1175, 0.8041], ["O", "4e", 0.0553, 0.6683, 0.1373], ["O", "4e", 0.1576, 0.1119, 0.1498], ["O", "4e", 0.2433, 0.5727, 0.9743], ["O", "4e", 0.2867, 0.5634, 0.4998], ["O", "4e", 0.402, 0.5712, 0.2414], ["O", "4e", 0.4047, 0.7374, 0.1025]], "relaxed_in": "r²SCAN", "starting_structure": "a measured one from the Crystallography Open Database"}, "values": {"electron_mass_mₑ": "over 50", "electron_masses_by_direction_mₑ": {"along a": "over 50", "along b": "over 50", "normal to the ab plane": "over 50"}, "electron_density_of_states_mass_mₑ": 14, "effective_density_of_conduction_states_at_300_K_per_cm3": 1.3e+21, "conduction_bottom_at": "Γ", "distance_to_the_next_conduction_band_of_its_spin_eV": 0.0, "distance_to_the_conduction_bottom_of_the_other_spin_eV": 3.06, "hole_mass_mₑ": "over 50", "hole_masses_by_direction_mₑ": {"along b": 46, "along c": "over 50", "normal to the bc plane": "over 50"}, "hole_density_of_states_mass_mₑ": 13, "effective_density_of_valence_states_at_300_K_per_cm3": 1.2e+21, "valence_top_at": "Γ", "distance_to_the_next_valence_band_of_its_spin_eV": 0.0, "distance_to_the_valence_top_of_the_other_spin_eV": 0.66}, "ground_state": {"method": "r²SCAN", "program": "dft", "energy_above_hull_meV_per_atom": 0, "magnetic_order": "ferromagnetic", "kind_of_order_is_decided_in_this_method": false}, "notes_on_the_results": {"notes": ["Electrons, whose edge lies at Γ: 52 mₑ along a, 430 along b and 790 normal to the ab plane, with a harmonic mean of 130. Their density-of-states mass, that of one band with both spins which would hold as many carriers as all their valleys do, is 14.2 mₑ. At the edge's own wavevector, the next band of its spin lies 0.02 eV higher. Among the states within 0.1 eV of the edge, that vertical distance falls to zero. The other spin's edge lies about 3.06 eV higher.", "Holes, whose edge lies at Γ: 46.4 mₑ along b, 69 along c and over 1800 normal to the bc plane, with a harmonic mean of 82. Their density-of-states mass, that of one band with both spins which would hold as many carriers as all their valleys do, is 12.9 mₑ. At the edge's own wavevector, the next band of its spin lies 0.04 eV lower. Among the states within 0.1 eV of the edge, that vertical distance falls to zero. The other spin's edge lies about 0.66 eV lower.", "The gap of these bands, 1.48 eV, is well under HSE06's, 4.55, but HSE06 can overstate the gaps of such compounds, so either may be the nearer.", "The remaining notes are on the crystal's structure and ground state.", "The magnetic order is undecided, since the lowest states are too close to rank with confidence.", "Without a U, the gap in r²SCAN of a compound with moments on an open d shell can be several times too narrow."], "on_the_method": {"known_error": "We have no test on magnets or on bands as narrow as its electrons' and holes', whose masses depend strongly on the functional, and whose real carriers often hop as small polarons."}}, "run_times": {"this_property": ["r²SCAN single point with band energies, 4 runs (62 atoms, 63 k-points, spin-polarised): from 65 s (bands at 32 k-points) to 4.5 min (bands at 320 k-points) on 16 vCPUs (AMD EPYC), summing to 9.9 min.", "BoltzTraP2, band interpolation and Boltzmann transport (62 atoms, 4 bands, 46 irreducible k-points): 2 s on 4 vCPUs (AMD EPYC).", "Together these used 2.6 vCPU-hours."]}}